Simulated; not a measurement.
{"formula": "C9H7NOS2", "space_group": "P2_1/c", "property": "relaxed structure and formation energy", "method": {"name": "r²SCAN+rVV10", "program": "dft", "known_error": "On molecular and organic crystals with hydrogen in our tests, none with a Hubbard U, it put 14 formation energies 0.1 eV per atom below their measured enthalpies, and made volumes 5% too small, on average. Its competing phases and elements may have used any of our builds. Put on one zero, their energies agreed within 0.13 meV per atom in nine of ten, but about one magnetic run in fifty ended in another state."}, "notes": ["The hull is built from a list of measured and predicted phases of these elements, in the same method. Most of those were relaxed by a learned potential and then loosely by DFT, which in a few left the potential's cell as it was.", "The formation energy leaves out zero-point energy, which matters with so much hydrogen.", "The cohesive energy is relative to free atoms, and not to free molecules.", "An organic compound can lie far above the hull and still keep, since its bonds change only over high barriers.", "The groups are judged by their atoms' distances, and leave out bonds to metals.", "A label such as C1 counts that element's sites, in the structure's order.", "The formation energy is relative to graphite, H₂ molecules, O₂ molecules, N₂ molecules and orthorhombic S₈.", "Our list of phases has no other structure of this formula, so none was compared.", "In a crystal of molecules, the gap in r²SCAN+rVV10 was typically 35 to 45% narrower than by G₀W₀ in our tests."], "values": {"formation_energy_eV_per_atom": -0.076, "energy_above_hull_meV_per_atom": 211, "cohesive_energy_eV_per_atom": 5.05, "band_gap_eV": 2.87, "gap_is_direct": true, "least_direct_gap_eV": 2.87, "density_g_per_cm3": 1.6, "volume_Å3_per_atom": 10.89, "magnetic_order": "none", "covalent_groups_of_non_metals_per_formula_unit": {"C9H7NOS2": 1}, "dimensions_of_bonding": 0, "is_polar": false, "nearest_neighbours_Å": {"C–H": 1.08, "C–O": 1.21, "C–N": 1.38, "C–C": 1.39, "C–S": 1.64}, "neighbours": {"C1, C2, C3, C4 and C6": "1 H at 1.08 Å and 2 C at 1.39 Å (C–C–C 119 to 120°)", "C5": "2 C at 1.39 Å and 1 N at 1.43 Å", "C7": "1 O at 1.21 Å, 1 N at 1.40 Å and 1 C at 1.50 Å", "C8": "2 H at 1.09 Å (109° apart), 1 C at 1.50 Å and 1 S at 1.80 Å (C–C–S 107°)", "C9": "1 N at 1.38 Å and 2 S at 1.64 and 1.74 Å", "H1, H2, H3, H4, H5, H6 and H7": "1 C at 1.08 to 1.09 Å", "O": "1 C at 1.21 Å", "N": "3 C (1 at 1.38, 1 at 1.40 and 1 at 1.43 Å)", "S1": "1 C at 1.64 Å", "S2": "2 C at 1.74 and 1.80 Å (94° apart)"}, "lowest_mixture_of_other_formulas": [{"formula": "C", "share_of_atoms": 0.438}, {"formula": "(NH4)2S5", "space_group": "P2_1/c", "share_of_atoms": 0.281, "formation_energy_eV_per_atom": -0.3, "structure_is_from": "the Materials Project"}, {"formula": "H2O", "space_group": "R-3", "share_of_atoms": 0.15, "formation_energy_eV_per_atom": -1.067, "structure_is_from": "the Materials Project"}, {"formula": "(NH4)2S", "space_group": "Fm-3m", "share_of_atoms": 0.069, "formation_energy_eV_per_atom": -0.377, "structure_is_from": "OQMD"}, {"formula": "CH4", "space_group": "I-43m", "share_of_atoms": 0.062, "formation_energy_eV_per_atom": -0.258, "structure_is_from": "the Materials Project"}], "energy_above_that_mixture_meV_per_atom": 211}, "structure": {"cell": {"a": 12.719, "b": 5.537, "c": 12.427, "beta": 95.34}, "sites": [["C", "4e", 0.0705, 0.4307, 0.327], ["C", "4e", 0.0726, 0.2513, 0.4056], ["C", "4e", 0.1376, 0.0827, 0.7449], ["C", "4e", 0.142, 0.0576, 0.4029], ["C", "4e", 0.206, 0.2219, 0.2431], ["C", "4e", 0.209, 0.0416, 0.3209], ["C", "4e", 0.2458, 0.0097, 0.0802], ["C", "4e", 0.3224, 0.001, -0.0045], ["C", "4e", 0.3566, 0.164, 0.6393], ["H", "4e", 0.0157, 0.5803, 0.3285], ["H", "4e", 0.0197, 0.2367, 0.9688], ["H", "4e", 0.1367, 0.556, 0.1833], ["H", "4e", 0.1441, 0.5826, 0.964], ["H", "4e", 0.2625, 0.6098, 0.8158], ["H", "4e", 0.2809, 0.0199, 0.9151], ["H", "4e", 0.3638, 0.6722, 0.5005], ["O", "4e", 0.1712, 0.6241, 0.5845], ["N", "4e", 0.2703, 0.1937, 0.1551], ["S", "4e", 0.4035, 0.5606, 0.2156], ["S", "4e", 0.414, 0.2461, 0.0242]], "relaxed_in": "r²SCAN+rVV10", "before_relaxation": {"source": "a measured one from the Crystallography Open Database", "space_group": "P2_1/c", "cell": {"a": 12.994, "b": 5.611, "c": 12.727, "beta": 93.85}, "sites": [["C", "4e", 0.0728, 0.4134, 0.3263], ["C", "4e", 0.0756, 0.2437, 0.4043], ["C", "4e", 0.139, 0.1016, 0.7463], ["C", "4e", 0.1438, 0.0586, 0.403], ["C", "4e", 0.2068, 0.2118, 0.2448], ["C", "4e", 0.2102, 0.0414, 0.3228], ["C", "4e", 0.2485, 0.006, 0.0835], ["C", "4e", 0.3253, 0.002, 0.001], ["C", "4e", 0.357, 0.1758, 0.6437], ["H", "4e", 0.0262, 0.5389, 0.3275], ["H", "4e", 0.0309, 0.2451, 0.9582], ["H", "4e", 0.1376, 0.514, 0.1938], ["H", "4e", 0.1455, 0.5559, 0.9559], ["H", "4e", 0.2569, 0.5842, 0.8216], ["H", "4e", 0.2908, 0.0231, 0.9317], ["H", "4e", 0.3616, 0.6492, 0.5024], ["O", "4e", 0.1759, 0.6246, 0.5871], ["N", "4e", 0.2719, 0.1844, 0.1585], ["S", "4e", 0.4014, 0.5394, 0.2193], ["S", "4e", 0.414, 0.2416, 0.0299]]}}, "measured": ["Measured at an unlisted temperature: a = 12.994 Å, b = 5.611 Å, c = 12.727 Å and β = 93.85° (Zhu et al., Acta Crystallographica E, 2008; COD 2219679). The relaxed volume is 5.9% smaller. In the measured cell, the relaxed fractional coordinates put every atom but H within 0.14 Å of its measured place, and every H within 0.28 Å. A measured place of H is often rough, above all where it was found with X-rays, which hardly see H and put it too near the atom that it is bonded to."], "notes_on_the_results": {"notes": ["DFT reaches this structure both by itself and after a learned potential has taken the relaxation's first steps. No distortion of lower symmetry was looked for, except any that an order of spins or orbitals brings, so the crystal may be unstable against one.", "Its volume ends 6% smaller than in the measured structure from which it began. The calculation leaves out thermal and zero-point expansion.", "The strongest bonds, judged by their lengths, form separate C₉H₇ONS₂ groups, and the shortest contact between those is H–O at 2.21 Å. Between atoms other than H it is C–O at 3.19 Å.", "No moments survive from a start with parallel spins.", "The band gap is direct, at a point near k = (0, 0.44, 0). The valence bands are as high at a point near k = (0, 0.33, 0), to within 0.01 eV. The conduction bands are as low at a point near k = (0.5, 0.44, 0), to within 0.01 eV. Here k is in the reciprocal axes of the conventional cell."]}, "run_times": {"relaxation_and_ground_state": ["The learned potential PET-MAD, first guess at the structure, which DFT may not use (80 atoms): 46 s on 4 vCPUs (AMD EPYC).", "r²SCAN+rVV10 single point, 2 runs (80 atoms, 12 k-points, spin-polarised): 12 to 29 s each on 16 vCPUs.", "r²SCAN+rVV10 relaxation, 4 runs (80 atoms): from 16 s (8 k-points, 6 steps) to 55 s (12 k-points, 12 steps) on 16 vCPUs, summing to 2.2 min.", "r²SCAN+rVV10 single point with band energies, 3 runs (80 atoms, 12 k-points): from 11 s (bands at 10 k-points) to 32 s (bands at 46 k-points) on 16 vCPUs (AMD EPYC), summing to 57 s.", "Together these used 64 vCPU-minutes."]}}